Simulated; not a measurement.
{"formula": "GdTe", "space_group": "Fm-3m", "property": "Bader charges", "method": {"name": "r²SCAN+rVV10, with Bader's analysis of the density", "program": "our DFT code", "known_error": "In our tests on over 100 crystals, our DFT code's and VASP's mean charges of an element differed by 0.01 e in the median, and by about 0.3 e at most, in perchlorates, where our DFT code's match a calculation with all the electrons."}, "notes": ["A Bader charge is not an oxidation state: in a salt it's usually smaller, and in an alloy it also counts how the atoms share the space.", "Our own script averages the atoms' charges, and gives any maximum of the density on a bond between two like atoms of a non-metal or metalloid to those atoms.", "Electrons between the atoms, as in an electride, count as an atom's unless the density has a maximum there.", "The values leave out spin–orbit coupling.", "The remaining notes are on the crystal's structure and ground state.", "A real form can lie above another if it is made at high pressure or temperature. DFT can also misrank two forms, as r²SCAN puts rutile above anatase, and hcp Co above bcc."], "caution": "The crystal's structure or ground state is in some doubt; see the notes after the results.", "structure": {"cell": {"a": 6.193}, "sites": [["Gd", "4a", 0, 0, 0], ["Te", "4b", 0.5, 0.5, 0.5]], "relaxed_in": "r²SCAN+rVV10", "starting_structure": "a calculated one from the Materials Project"}, "values": {"mean_charges_e": {"Gd": 1.5, "Te": -1.5}, "mean_basin_volumes_Å3": {"Gd": 19.7, "Te": 39.6}}, "ground_state": {"method": "r²SCAN+rVV10", "program": "our DFT code", "energy_above_hull_meV_per_atom": 40, "magnetic_order": "antiferromagnetic"}, "notes_on_the_results": {"notes": ["The remaining notes are on the crystal's structure and ground state.", "The crystal lies 40 meV per atom above another structure of this formula, one from the Materials Project in space group P-6m2.", "In its magnetic order, a distortion strains the crystal by up to 0.3%, which is averaged out in the structure that is given.", "r²SCAN+rVV10 can choose the wrong magnetic order in a metal."]}, "run_times": {"this_property": ["Our DFT code, r²SCAN+rVV10 single point with Bader charges (4 atoms, 2,048 k-points, spin-polarised): 27 s on 16 vCPUs (AMD EPYC)."]}}